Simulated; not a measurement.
{"formula": "GaBr2", "space_group": "R3c", "property": "band gap under pressure", "method": {"name": "r²SCAN+rVV10, from cells of slightly less and more volume with the shape and atoms relaxed, at 0 K", "program": "dft", "known_error": "In our tests of r²SCAN on nine mostly stiff crystals without moments, the gap's dE/d ln V was on average 1.0 eV from the measured one and its dE/dP 7 meV per GPa, though a soft crystal's error per GPa can be many times that."}, "notes": ["The remaining notes are on the crystal's structure and ground state.", "A real form can lie above another if it is made at high pressure or temperature. DFT can also misrank two forms, as r²SCAN puts rutile above anatase, and hcp Co above bcc.", "The gap of a halide in r²SCAN+rVV10 is typically 25 to 35% too narrow, by our tests."], "caution": "The crystal's structure or ground state is in some doubt; see the notes after the results.", "values": {"gap_slope_with_pressure_meV_per_GPa": -232, "gap_slope_with_log_volume_eV": 3.05, "least_direct_gap_slope_with_log_volume_eV": 1.87, "hydrostatic_bulk_modulus_GPa": 13.2}, "structure": {"cell": {"a": 21.228, "c": 8.532}, "sites": [["Ga", "18b", 0.0171, 0.1998, 0], ["Ga", "18b", 0.0088, 0.2162, 0.4617], ["Br", "18b", 0.0452, 0.4926, 0.815], ["Br", "18b", 0.0493, 0.119, 0.8895], ["Br", "18b", 0.0691, 0.3943, 0.4784], ["Br", "18b", 0.202, 0.4521, 0.8298]], "relaxed_in": "r²SCAN+rVV10", "starting_structure": "a calculated one from the Materials Project"}, "ground_state": {"method": "r²SCAN+rVV10", "program": "dft", "energy_above_hull_meV_per_atom": 24, "band_gap_eV": 3.54, "magnetic_order": "none"}, "notes_on_the_results": {"notes": ["With 2% less and more volume (steps of 0.02 in ln V), and the shape and atoms relaxed, the pressure changes by +0.28 and −0.24 GPa, which is a bulk modulus of 13.2 GPa. Each 1% of volume changes a by 0.36% and c by 0.29%.", "The r²SCAN+rVV10 gap changes by −63 meV when squeezed and by +59 meV when stretched, so dE/d ln V is 3.05 eV and dE/dP is −232.1 meV per GPa.", "The least direct gap changes by −40 meV when squeezed and by +35 meV when stretched, so its dE/d ln V is 1.87 eV and its dE/dP is −142.0 meV per GPa.", "The remaining notes are on the crystal's structure and ground state.", "The crystal's strongest bonds, judged by their lengths, formed chains before its relaxation, and now form a three-dimensional network.", "The crystal lies 24 meV per atom above another structure of this formula, one from Alexandria in space group C2/m."]}, "run_times": {"this_property": ["r²SCAN+rVV10 relaxation in a fixed cell, 7 runs (36 atoms, 45 k-points): from 33 s (1 step) to 4.1 min (6 steps) on 16 vCPUs, summing to 12 min.", "r²SCAN+rVV10 single point with band energies, 3 runs (36 atoms, 3×3×3 k-mesh, bands at 12 k-points): 22 to 56 s each on 16 vCPUs (Intel Xeon), summing to 2.0 min.", "Together these used 3.8 vCPU-hours."]}}